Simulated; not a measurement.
{"formula": "Ge2SiO6", "space_group": "C2/c", "property": "point defect", "of": {"defect": "Al on Ge's site"}, "method": {"name": "r²SCAN supercell at one k-point, searched from several starting structures in PBEsol, relaxed in VASP, given its energies by single points in our DFT code, corrected for its size, and set against HSE06's band edges", "program": "VASP 6.6.1 for the supercells' structures, with our DFT code for their energies, our DFT code for the band edges and the permittivity, and pydefect 0.10.1 for the correction", "known_error": "Twenty-four acceptors' levels were 0.26 eV from measured ones on average, and mostly too deep, and localised holes were up to 0.8 eV too deep; formation energies were 0.5 eV off for Schottky and Frenkel pairs, nearly all in halides, and a like calculation of neutral oxygen vacancies was 0.8 eV off. All those tests but the oxygen vacancies' had VASP's energies for the supercells, and not our DFT code's. The cells weren't relaxed again in our DFT code, which would usually change the energies only slightly. A capture's relaxation and emission peak are more sensitive to that."}, "notes": ["Charges from +1 to −1 were calculated, in a supercell of 72 atoms whose images lie 10.6 Å apart. There, at one mean-value k-point, away from Γ, VASP relaxed ten defect structures with PBEsol, and then, with r²SCAN, the best at each charge that the defect held. A relaxation stops, often at its first step in the second functional, once it is predicted to gain under 4 meV more in the first or 8 meV in the second, and that gain is counted. One that runs out of steps may have up to 50 meV left. The size correction (after Kumagai and Oba) uses a static permittivity of 4.0 to 5.1 by axis.", "The remaining notes are on the crystal's structure and ground state.", "The crystal's structure is within 0.1 Å of space group Ibam.", "The gap in r²SCAN is typically 20 to 30% too narrow, by our tests."], "caution": "Some of these results are doubtful; see the notes after them.", "values": {"host_band_gap_eV": 5.9, "stable_charges": [0, -1], "further_charges_may_be_stable": true, "transition_levels": [{"charges": "0/-1", "above_valence_band_eV": 2.37, "below_conduction_band_eV": 3.54, "kind": "hole localised at the defect"}], "formation_energy_with_fermi_level_at_valence_band_top_eV": {"0": 1.59, "-1": 3.96}, "formation_energy_with_fermi_level_in_mid_gap_eV": 1.0, "growth_for_these_energies": {"favours_the_defect": "most", "chemical_potentials_from_elements_at_0_K_eV": {"Al": -6.67, "Ge": -3.25}, "in_equilibrium_with": ["the phases into which the crystal would decompose, in its place", "O₂ gas at 1000 K and 1 bar", "solid GeO₂ from the Materials Project", "solid Al₂GeO₅ (structure by analogy)"]}, "unpaired_electrons": {"0": 1, "-1": 0}, "capture_of_a_carrier": {"charge_before": 0, "captures": "electron", "zero_phonon_line_eV": 3.54, "relaxation_energy_eV": 1.37, "mean_phonon_energy_meV": 83, "huang_rhys_factor": 16.5, "classical_barrier_to_nonradiative_capture_eV": 0.86, "emission_peak_if_radiative_eV": 2.17, "emission_width_at_300_K_eV": 0.83}}, "structure": {"cell": {"a": 10.689, "b": 11.198, "c": 5.162, "beta": 118.77}, "sites": [["Ge", "8f", 0.2495, 0.0839, 0.378], ["Si", "4e", 0, 0.2509, 0.25], ["O", "8f", 0.0983, 0.3329, 0.537], ["O", "8f", 0.0989, 0.169, 0.1604], ["O", "8f", 0.2485, 0.0496, 0.7076]], "relaxed_in": "r²SCAN", "starting_structure": "a calculated one from the Alexandria database"}, "ground_state": {"method": "r²SCAN", "program": "our DFT code", "energy_above_hull_meV_per_atom": 76, "magnetic_order": "none"}, "notes_on_the_results": {"notes": ["Aligned by the mean electrostatic potential, HSE06's valence-band top lies 0.87 eV below r²SCAN's, and its conduction-band bottom 0.36 eV above r²SCAN's, whose gap is 4.68 eV with the supercell's settings. Unless it is said below, a deep level stays put while those edges move, so its depth changes by that edge's shift.", "The formation energies and levels are from single points in our DFT code with r²SCAN, at the same k-point, on the structures that VASP relaxed: the perfect cell's and the defect's at charges of +1, 0 and −1, and also as the trapped hole distorts it. The elements' energies are our DFT code's too, as the chemical potentials are. The structures, the spins, the orbitals that decide which states count and the relaxation that follows a capture are VASP's. So are r²SCAN's own gap and band edges above, and the energy by which the perfect crystal traps a carrier, which therefore compares only roughly with the energies here.", "At the level (0/−1) the hole is localised on a single O (one with 1 Al and 1 Si neighbours). Its energy is taken from the orbital that it empties, in the distorted cell with that orbital filled, since r²SCAN would spread it out, and moves with the valence-band top from r²SCAN to HSE06. It isn't known whether the defect can turn positive, since no starting structure put a second hole into the first one's distortion.", "At a charge of −1, it has 4 O at 1.73 Å, where Ge had 4 O at 1.74 Å. At a charge of 0 the defect has the localised hole. 81% of its orbital is on one O, with 8% on another O nearby. The first O's bond to Si, of 1.58 Å, lengthens by 0.10 Å, and its bond to Al, of 1.73 Å, lengthens by 0.12 Å. Farther out, one O at 2.82 Å moves most, by 0.30 Å.", "These energies put the crystal 76 meV per atom above its competing phases of other formulas, so it is taken as level with them, which narrows the chemical potentials' range or fixes them.", "At a charge of 0 the defect can capture an electron from the conduction-band bottom, which frees 3.54 eV. The atoms then move, by 3.6 amu^½ Å in mass-weighted distance, and give 1.37 eV to phonons, so the emission peaks at 2.17 eV. Of that relaxation, 0.35 eV is the correction for the cell's size, mostly for the ions' polarisation beyond it. The motion and its forces are only those within the cell. By the forces that set off that motion, the phonons' mean energy is 83 meV, and so the Huang–Rhys factor is 17. That makes the band 0.79 eV wide at half its height in the cold, and 0.83 eV at 300 K. The two states' parabolas cross 0.86 eV up, which is the classical barrier to capture without light. Any error in HSE06's gap passes into these energies. Stiff modes rule the phonons' mean energy, so the Huang–Rhys factor is a lower bound. In our tests in GaN, this method's emission peaks were 0.15 to 0.9 eV too low.", "By this method a hole also traps itself in the perfect crystal, by 0.78 eV, so no more than the rest of its depth binds it to the defect.", "O₂ is taken as no richer than at 1000 K and 1 bar, and all else is at 0 K. With the Fermi level less than 1.95 eV below the conduction-band bottom its energy is below zero, so it would form until it had pushed the Fermi level back. No growth is in equilibrium with so unstable a crystal. Its own atoms' chemical potentials are on average 0.08 eV higher than those that are used, and one element's may be many times that, which would shift the formation energies, but not the levels.", "Only the nearest neighbours are listed, so longer bonds may be left out. HSE06 often makes so wide a gap too narrow, by a few tenths of an eV or, in the widest, by over 2 eV, so levels may lie further from one edge or both than is given, and one just inside the true gap may be missed. The edges' error also passes into the formation energies of charged states, and of those with a shallow or localised carrier."]}, "run_times": {"this_property": ["Our DFT code, r²SCAN single point, 7 runs: from 11 s (18 atoms, 45 k-points) to 42 s (72 atoms, 1 k-point, spin-polarised, charged cell) on 4 vCPUs (Intel Xeon), summing to 3.2 min.", "Our DFT code, HSE06 single point with band energies (18 atoms, 18 k-points, bands at 1 k-point): 44 s on 16 vCPUs (AMD EPYC).", "Our DFT code, r²SCAN single point with band energies (18 atoms, 81 k-points, bands at 4 k-points): 22 s on 4 vCPUs (Intel Xeon Platinum 8488C).", "Our DFT code, r²SCAN DFPT Γ-point phonons, permittivity and Born charges with their ground state (18 atoms, 45 k-points, further k-points of its own for the field's response): 25 s on 16 vCPUs (AMD EPYC).", "pydefect, finite-size charge corrections, 19 runs: 2 to 3 s each on 4 vCPUs (AMD EPYC), summing to 53 s.", "Our DFT code, r²SCAN single point with band energies (18 atoms, 81 k-points, bands at 14 k-points): 23 s on 4 vCPUs (Intel Xeon).", "Its runs, timed or not, include those on the perfect crystal, and any on an element, but not those behind its hull of competing phases."]}}